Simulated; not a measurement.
{"series": "CHC(O)CHC(O)O* → CC(O)CHC(O)O* + H*, on the clean faces of conductors", "what_changes": "the face", "about": "These values are gathered from the members' own records, and the series may have further members that aren't given here. A pair of members is compared in the methods that have both. The methods disagree on it if two put it in opposite orders, each by more than any stated margin, and it's otherwise too close to tell if one is within that margin. Signs are counted likewise. A percentage is null where the mean size is within the margin. Agreement between methods doesn't show that they're right.", "quantities": [{"quantity": "the reaction's energy, in eV", "methods_and_checks": ["Plane-wave PAW DFT. rev-vdW-DF2 made the structures and vibrations, from starts that learned potentials proposed, and r²SCAN+rVV10, optB88-vdW and RPBE are single points on those structures. optB88-vdW is close kin to rev-vdW-DF2, so their agreement shows little, and RPBE has no dispersion, so it binds large fragments too weakly. A star marks what is adsorbed. Each fragment is alone in its cell on a clean face, where a film that grows is crowded and rough. Energies are electronic, with no zero-point energy unless they say so. Against 9 binding energies of H, O and small molecules on Ru, Rh and Ir, derived from measurements, the mean absolute error was 0.33 eV (29% of the mean size) in rev-vdW-DF2, 0.49 (43%) in r²SCAN+rVV10, 0.33 (29%) in optB88-vdW and 0.29 (25%) in RPBE. In rev-vdW-DF2, all of them were too strong. RPBE's error is mostly that of NH₃ and two alkanes, which it binds too weakly or not at all. In rev-vdW-DF2, 7 differences between them of over 0.2 eV (0.61 on average) were 25% off, and 100% had the right sign. So rev-vdW-DF2 missed our pass mark (0.2 eV and 25%, with differences under 50% off and 85% right in sign). Trends between faces are barely tested. No measured case had a halogen, a precursor or a large ligand, or was on Mo or a compound."], "members": [{"member": "Pt(111)", "rev-vdW-DF2": 0.06, "r²SCAN+rVV10": -0.06, "optB88-vdW": 0.18, "RPBE": 0.12}, {"member": "Rh(100)", "rev-vdW-DF2": -0.03, "r²SCAN+rVV10": -0.02, "optB88-vdW": 0.04, "RPBE": -0.2}], "agreement": {"margin": 0.05, "all methods but RPBE": {"on_each_member's_sign": {"agree": 0, "disagree": 1, "too_close_to_tell": 1}, "on_each_pair's_order": {"agree": 0, "disagree": 0, "too_close_to_tell": 1}}, "all methods": {"on_each_member's_sign": {"agree": 0, "disagree": 1, "too_close_to_tell": 1}, "on_each_pair's_order": {"agree": 0, "disagree": 0, "too_close_to_tell": 1}}, "r²SCAN+rVV10 against rev-vdW-DF2": {"on_each_member's_sign": {"agree": 0, "disagree": 1, "too_close_to_tell": 1}, "on_each_pair's_order": {"agree": 0, "disagree": 0, "too_close_to_tell": 1}, "mean_difference": -0.055, "mean_absolute_difference_as_percent_of_the_mean_size": null, "mean_absolute_difference_in_changes_between_members_as_percent_of_their_mean_size": 144.4}, "optB88-vdW against rev-vdW-DF2": {"on_each_member's_sign": {"agree": 1, "disagree": 0, "too_close_to_tell": 1}, "on_each_pair's_order": {"agree": 1, "disagree": 0}, "mean_difference": 0.095, "mean_absolute_difference_as_percent_of_the_mean_size": null, "mean_absolute_difference_in_changes_between_members_as_percent_of_their_mean_size": 55.6}, "RPBE against rev-vdW-DF2": {"on_each_member's_sign": {"agree": 1, "disagree": 0, "too_close_to_tell": 1}, "on_each_pair's_order": {"agree": 1, "disagree": 0}, "mean_difference": -0.055, "mean_absolute_difference_as_percent_of_the_mean_size": null, "mean_absolute_difference_in_changes_between_members_as_percent_of_their_mean_size": 255.6}}}, {"quantity": "the barrier, as the rise from the reactants to the highest of them, the top and the products, in eV", "methods_and_checks": ["Plane-wave PAW DFT. rev-vdW-DF2 made the structures and vibrations, from starts that learned potentials proposed, and r²SCAN+rVV10, optB88-vdW and RPBE are single points on those structures. optB88-vdW is close kin to rev-vdW-DF2, so their agreement shows little, and RPBE has no dispersion, so it binds large fragments too weakly. A star marks what is adsorbed. Each fragment is alone in its cell on a clean face, where a film that grows is crowded and rough. Energies are electronic, with no zero-point energy unless they say so. Against 15 barriers of small molecules on Ru, Rh, Ir and NiAl, derived from measurements (three are those of functionals that match molecular beams, one of them RPBE), the mean absolute error was 0.41 eV (46% of the mean size) in rev-vdW-DF2, 0.50 (55%) in r²SCAN+rVV10, 0.35 (39%) in optB88-vdW and 0.16 (18%) in RPBE. On average rev-vdW-DF2 put the 7 from the gas 0.56 eV (77%) too low, the 5 splittings on the surface 0.29 eV (31%) too low and the 3 recombinations 0.28 eV (22%) too high. In rev-vdW-DF2, 29 differences between them of over 0.2 eV (0.87 on average) were 58% off, and 86% had the right sign. So rev-vdW-DF2 missed our pass mark (0.2 eV and 25%, with differences under 50% off and 85% right in sign). RPBE met it. Trends between faces are barely tested. No measured case had a halogen, a precursor or a large ligand, or was on Mo or a silicide."], "members": [{"member": "Pt(111)", "rev-vdW-DF2": 0.9, "r²SCAN+rVV10": 0.83, "optB88-vdW": 1.01, "RPBE": 0.94}, {"member": "Rh(100)", "rev-vdW-DF2": 0.66, "r²SCAN+rVV10": 0.62, "optB88-vdW": 0.74, "RPBE": 0.69}], "agreement": {"margin": 0.05, "all methods but RPBE": {"on_each_member's_sign": {"agree": 2, "disagree": 0}, "on_each_pair's_order": {"agree": 1, "disagree": 0}}, "all methods": {"on_each_member's_sign": {"agree": 2, "disagree": 0}, "on_each_pair's_order": {"agree": 1, "disagree": 0}}, "r²SCAN+rVV10 against rev-vdW-DF2": {"on_each_member's_sign": {"agree": 2, "disagree": 0}, "on_each_pair's_order": {"agree": 1, "disagree": 0}, "mean_difference": -0.055, "mean_absolute_difference_as_percent_of_the_mean_size": 7.1, "mean_absolute_difference_in_changes_between_members_as_percent_of_their_mean_size": 12.5}, "optB88-vdW against rev-vdW-DF2": {"on_each_member's_sign": {"agree": 2, "disagree": 0}, "on_each_pair's_order": {"agree": 1, "disagree": 0}, "mean_difference": 0.095, "mean_absolute_difference_as_percent_of_the_mean_size": 12.2, "mean_absolute_difference_in_changes_between_members_as_percent_of_their_mean_size": 12.5}, "RPBE against rev-vdW-DF2": {"on_each_member's_sign": {"agree": 2, "disagree": 0}, "on_each_pair's_order": {"agree": 1, "disagree": 0}, "mean_difference": 0.035, "mean_absolute_difference_as_percent_of_the_mean_size": 4.5, "mean_absolute_difference_in_changes_between_members_as_percent_of_their_mean_size": 4.2}}}]}